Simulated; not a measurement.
{"title": "Later ligand exchange, on amorphous SiO₂ with 4.1 OH per nm²: first Si(nPr)Cl₃ binds at O–H and loses Cl as HCl; and in this step the grafted group loses Cl as HCl to another O–H", "sort": "later ligand exchange", "process": "Steps of this sort occur in an inhibitor's adsorption for area-selective deposition. These molecules and this surface are one of many combinations that were calculated for comparison, and need not be a working process.", "equation": "O–H* + O–Si(nPr)Cl₂* → (O)₂Si(nPr)Cl* + HCl", "notation": "A star marks what is bound to the surface. The atoms before a grafted atom count the surface's hydrogens that its ligands have taken, and it may be bonded to more. nPr is propyl.", "surface": "amorphous SiO₂ with 4.1 OH per nm², carrying the product of O–H* + Si(nPr)Cl₃ → O–Si(nPr)Cl₂* + HCl. Its Si atom is bonded to one O of the face's own", "molecules": ["Si(nPr)Cl₃, trichloro(propyl)silane", "HCl, hydrogen chloride"], "series": [{"series": "on amorphous SiO₂ with 4.1 OH per nm²: first Si(nPr)L₃ binds at O–H and loses L as HL; and in this step the grafted group loses L as HL to another O–H", "what_changes": "the ligand L", "here": "Cl"}, {"series": "on amorphous SiO₂ with 4.1 OH per nm²: first a precursor of Si binds at O–H and loses Cl as HCl; and in this step the grafted group loses Cl as HCl to another O–H", "what_changes": "the rest of the precursor", "here": "Si(nPr)Cl₃"}, {"series": "on amorphous SiO₂ with 4.1 OH per nm²: Si(nPr)Cl₃ loses one Cl after another, the first as it arrives from the gas", "what_changes": "the number of ligands already lost", "here": 1}], "method": {"slab": "The slab was cut from a glass that the learned potential PET-MAD-S 1.6 quenched from the melt, and that r²SCAN+rVV10 relaxed to zero stress. Its lower part is held, and the cut bonds there are capped with H or OH. That potential chose which silanols to condense, and annealed the top, and r²SCAN+rVV10 then chose among several forms. This is one patch of 1.5 nm² of one glass, whose sites differ from each other and from other patches'. It has strained small rings, and hollows about 5 Å deep. The first exchange was kept to silanols with another Si's within 3.2 Å, so that a second is in reach. For this record DFT relaxed all but the 34 held atoms of the slab's 113 (Si₃₀C₃H₁₈O₆₀Cl₂), in a periodic cell of 12.05 by 12.04 Å at 91° (1.45 nm²) that is 27.5 Å high.", "dft": "Plane-wave PAW DFT in our DFT code, with a cutoff of 540 eV (around which the plane waves fade out), the Γ point alone, Gaussian smearing of 0.01 eV and a dipole correction. Each gas is one molecule in a box, at the same cutoff. Structures were converged on r²SCAN+rVV10's own forces, to 0.03 eV/Å unless a doubt says otherwise, by our optimiser, in which a learned potential only chooses the next point. Each energy is then a single point with a search for lower electronic states, magnetic ones included. The values in HSE06-D3(BJ), rev-vdW-DF2, RPBE and ωB97M-V are such single points on r²SCAN+rVV10's structures, and not those methods' own minima or saddles. RPBE has no dispersion term, so can put a state that dispersion binds, as it does a large adsorbed molecule, far too high.", "search": "Paths were searched with the potential PET-MAD (PET-MAD-S 1.6, learned from r²SCAN without spin), with D3(BJ) added. From 10 choices of reacting atoms it relaxed 224 poses with the bonds half made, tried to climb from 32 of them to saddles, and drove the bonds from 20 other starts, and found 45 paths, repeats included. The choices were of these sorts: at an OH bonded to one Si, with that group's own hydrogen; at an OH bonded to one Si, whose proton is passed on by an OH bonded to one Si. A second learned potential made 192 further searches for saddles. 9 of the lowest paths were then tried in DFT. The record gives one that runs downhill from the gas if there is one, and otherwise the lowest, preferring those without side reactions. Each saddle has a negative curvature in DFT, and was followed down on both sides. A lower path, or another reaction altogether, may exist.", "clusters": "A value “on a cluster” is the slab's in ωB97M-V, plus the named method's less ωB97M-V's on CH12Cl2O3Si3, which is cut from each structure around the reacting atoms, with H on its 8 cut bonds. A gas is its own cluster. Those runs are our DFT code's, all-electron and scalar-relativistic, with the functionals in x2c-TZVPPall with added diffuse functions, and with no counterpoise correction. CCSD(T) is on restricted Hartree–Fock orbitals, with a frozen core and frozen natural orbitals, in x2c-TZVPPall, and MP2 adds the step to x2c-QZVPPall with diffuse functions, without extrapolating. Whatever the cluster leaves out, such as most of a molecule's binding by dispersion, stays the hybrid's. As a test of the cut, the change from r²SCAN+rVV10 to ωB97M-V in the barrier differs by 0.01 eV between cluster and slab, or 1% of that value.", "zero_point_terms": "They are harmonic, from the vibrations of 13 atoms at and around the reacting bonds, with all the others held. Each is for r²SCAN+rVV10's own states, and needn't suit a method whose value is between others.", "warnings": "The optimiser's points go through the program's interface for dynamics, which can warn of a trajectory's energy whenever the search jumps to an unrelated structure. A real change of electronic state at a given structure shows against its single point, and is then listed as a doubt."}, "known_errors": ["This sort of step missed our check against measurements. Against 4 measured apparent activation energies, of silanes with silica's OH and of water with Al–CH₃, with zero-point terms added, r²SCAN+rVV10 was off by 0.27 eV on average (31% of their mean size), and too low in 2. On the same structures the error was 0.26 eV (30%) in HSE06-D3(BJ), 0.28 eV (33%) in rev-vdW-DF2, 0.48 eV (56%) in RPBE. Of 5 differences over 0.3 eV between those cases, r²SCAN+rVV10 had the right sign in 3, and was off by 0.45 eV (55%) on average. One reference was measured in supercritical CO₂, and one is our slope through two measured rates. No barrier of a metal precursor, or on a nitride, was checked. As a rough test of energies, one molecule's ligand exchanges in r²SCAN+rVV10 released this share of a whole cycle's measured heat, which includes the film's condensation: 72% for Al₂O₃.", "In 97 random steps of this kind, searched with one potential, a second search with twice the tries found a path more than 0.1 eV lower, or one with no barrier, in 16, where barriers averaged 0.9 eV. Three slower ones hadn't ended, and neither search can find a mechanism that wasn't among its routes.", "On our structures, mostly of non-metals, VASP's single points repeated 133 of r²SCAN+rVV10's barriers to 0.008 eV on average (1% of their mean size), and 159 reaction energies to 0.012 eV (1%). A finer k-mesh moved such values by under 0.01 eV on average (under 1%), and by 0.17 eV at most.", "Energies are electronic ones, extrapolated to no smearing, with no zero-point, thermal or entropy terms and no spin–orbit coupling. They hold for this slab and coverage, and the slab's size wasn't varied for this case."], "doubts": ["Some of these results are doubtful; see the notes after them."], "reacting_bonds": {"site_and_mechanism": "at an OH bonded to one Si, whose proton is passed on by an OH bonded to one Si", "bonds_to_form": ["H99–Cl113", "Si101–O96", "H97–O98"], "bonds_to_break": ["O98–H99", "Si101–Cl113", "O96–H97"]}, "outcome": "One saddle was found on the path.", "values": [{"quantity": "barrier", "definition": "The energy of the saddle less that of the surface before the step. The path itself starts 0.21 eV above the latter, and no barrier between those two was calculated.", "eV": {"r²SCAN+rVV10": 1.33, "CCSD(T) on a cluster": 1.53, "HSE06-D3(BJ)": 1.47, "rev-vdW-DF2": 1.28, "RPBE": 1.4, "ωB97M-V": 1.48}, "agreement": "The slab's 4 methods with dispersion span 0.20 eV, or 15% of r²SCAN+rVV10's value.", "zero_point_term_to_add_eV": {"r²SCAN+rVV10": -0.12}}, {"quantity": "reverse barrier", "definition": "The energy of the saddle less that of the path's end.", "eV": {"r²SCAN+rVV10": 1.06, "CCSD(T) on a cluster": 1.31, "HSE06-D3(BJ)": 1.11, "rev-vdW-DF2": 1.0, "RPBE": 1.28, "ωB97M-V": 1.2}, "agreement": "The slab's 4 methods with dispersion span 0.20 eV, or 19% of r²SCAN+rVV10's value.", "zero_point_term_to_add_eV": {"r²SCAN+rVV10": -0.06}}, {"quantity": "reaction energy", "definition": "The energy of the products apart less that of the surface before the step. It's negative where the step releases energy. The surface after was relaxed from this path's end, and may not be in its lowest form.", "eV": {"r²SCAN+rVV10": 0.58, "CCSD(T) on a cluster": 0.48, "HSE06-D3(BJ)": 0.67, "rev-vdW-DF2": 0.56, "RPBE": 0.21, "ωB97M-V": 0.54}, "agreement": "The slab's 4 methods with dispersion agree on the sign, and span 0.13 eV, or 22% of r²SCAN+rVV10's value. RPBE, without dispersion, has the same sign as r²SCAN+rVV10.", "zero_point_term_to_add_eV": {"r²SCAN+rVV10": -0.12}}, {"quantity": "reaction energy before anything leaves", "definition": "The energy of the path's end less that of the surface before the step.", "eV": {"r²SCAN+rVV10": 0.27, "CCSD(T) on a cluster": 0.22, "HSE06-D3(BJ)": 0.35, "rev-vdW-DF2": 0.28, "RPBE": 0.12, "ωB97M-V": 0.27}, "agreement": "The slab's 4 methods with dispersion agree on the sign, and span 0.08 eV, or 30% of r²SCAN+rVV10's value. RPBE, without dispersion, has the same sign as r²SCAN+rVV10.", "zero_point_term_to_add_eV": {"r²SCAN+rVV10": -0.06}}, {"quantity": "desorption energy of what leaves", "definition": "The energy of the products apart less that of the path's end. It includes the surface's relaxation afterwards, and no barrier to it was searched for.", "eV": {"r²SCAN+rVV10": 0.3, "CCSD(T) on a cluster": 0.26, "HSE06-D3(BJ)": 0.32, "rev-vdW-DF2": 0.28, "RPBE": 0.09, "ωB97M-V": 0.27}, "agreement": "The slab's 4 methods with dispersion agree on the sign, and span 0.05 eV, or 17% of r²SCAN+rVV10's value. RPBE, without dispersion, has the same sign as r²SCAN+rVV10.", "zero_point_term_to_add_eV": {"r²SCAN+rVV10": -0.06}}], "rate_constants": {"about": "log₁₀ of rates in s⁻¹ over one saddle at one site, by harmonic transition-state theory. Each takes its method's energies, and r²SCAN+rVV10's quantum vibrations of the atoms that the zero-point terms cover, with those under 50 cm⁻¹ raised to that. The spread is that of the methods with dispersion. It isn't the whole error, since tunnelling, other paths, anharmonic motion and the other atoms' entropy are left out. None is given where a barrier is too low for the theory, or from a molecule that the method binds by under 3kT. They haven't been checked against measurements, and aren't rates of growth or etching.", "tables": [{"of": "From the surface before the step over the saddle.", "rates": [{"celsius": 100, "log10_per_second": {"r²SCAN+rVV10": -4.5, "CCSD(T) on a cluster": -7.2, "HSE06-D3(BJ)": -6.4, "rev-vdW-DF2": -3.8, "RPBE": -5.5, "ωB97M-V": -6.5}, "spread_in_decades": 3.4}, {"celsius": 200, "log10_per_second": {"r²SCAN+rVV10": -1.1, "CCSD(T) on a cluster": -3.2, "HSE06-D3(BJ)": -2.6, "rev-vdW-DF2": -0.6, "RPBE": -1.9, "ωB97M-V": -2.7}, "spread_in_decades": 2.6}, {"celsius": 300, "log10_per_second": {"r²SCAN+rVV10": 1.1, "CCSD(T) on a cluster": -0.7, "HSE06-D3(BJ)": -0.1, "rev-vdW-DF2": 1.5, "RPBE": 0.4, "ωB97M-V": -0.2}, "spread_in_decades": 2.2}, {"celsius": 400, "log10_per_second": {"r²SCAN+rVV10": 2.6, "CCSD(T) on a cluster": 1.1, "HSE06-D3(BJ)": 1.6, "rev-vdW-DF2": 3.0, "RPBE": 2.1, "ωB97M-V": 1.5}, "spread_in_decades": 1.9}]}, {"of": "Backwards from the path's end over the saddle. The molecule can desorb instead, so this doesn't rank gases by how readily they react.", "rates": [{"celsius": 100, "log10_per_second": {"r²SCAN+rVV10": -1.8, "CCSD(T) on a cluster": -5.2, "HSE06-D3(BJ)": -2.6, "rev-vdW-DF2": -1.0, "RPBE": null, "ωB97M-V": -3.8}, "spread_in_decades": 4.2}, {"celsius": 200, "log10_per_second": {"r²SCAN+rVV10": 1.0, "CCSD(T) on a cluster": -1.7, "HSE06-D3(BJ)": 0.4, "rev-vdW-DF2": 1.6, "RPBE": null, "ωB97M-V": -0.6}, "spread_in_decades": 3.3}, {"celsius": 300, "log10_per_second": {"r²SCAN+rVV10": 2.8, "CCSD(T) on a cluster": 0.6, "HSE06-D3(BJ)": 2.3, "rev-vdW-DF2": 3.3, "RPBE": null, "ωB97M-V": 1.5}, "spread_in_decades": 2.7}, {"celsius": 400, "log10_per_second": {"r²SCAN+rVV10": 4.1, "CCSD(T) on a cluster": 2.2, "HSE06-D3(BJ)": 3.7, "rev-vdW-DF2": 4.5, "RPBE": null, "ωB97M-V": 3.0}, "spread_in_decades": 2.3}]}]}, "notes": ["Where two minima follow each other on the path, the saddle between them wasn't located. They can differ in conformation or in bonding.", "A separate search over sites and conformers found no product of this equation alone that lies more than 0.05 eV below this path's."], "states": {"about": "All of these are r²SCAN+rVV10's, unless a key names another method. An atom's number is its place in the cell, and a bonded neighbour is any atom within about 1.3 times the sum of the covalent radii, which at a saddle can be a mere contact. Energies count from the surface before the step, with any arriving gas far away. An imaginary wavenumber is from DFT's curvature along a direction that the optimiser's model gave, so its size is a lower limit. Stiff vibrations are the harmonic ones above 1300 cm⁻¹, of the atoms around the reacting bonds alone. A slab's gap and edges are those of the whole thin slab at its k-points, surface states and underside included, so they aren't the material's own. Where a molecule has no bound empty level, its LUMO is a state of its box. The dipole is the whole cell's, and is positive where its positive end is on top.", "in_order": [{"state": "the surface before the step", "is": "a minimum", "energy_eV": 0.0, "lengths_Å": {"H99–Cl113": 6.07, "Si101–O96": 4.04, "H97–O98": 2.89, "O98–H99": 0.98, "Si101–Cl113": 2.03, "O96–H97": 0.96}, "stiff_vibrations_per_cm": [1423, 3001, 3052, 3519, 3767], "bonded_neighbours_Å": {"O96": "H97 0.96, Si72 1.63", "H97": "O96 0.96", "O98": "H99 0.98, Si74 1.60", "H99": "O98 0.98", "Si101": "O100 1.63, C104 1.84, Cl113 2.03, Cl112 2.07", "Cl113": "Si101 2.03"}, "bader_charges_e": {"O96": -1.45, "H97": 0.62, "O98": -1.49, "H99": 0.66, "Si101": 3.07, "Cl113": -0.77}, "gap_eV": {"r²SCAN+rVV10": 6.19, "HSE06-D3(BJ)": 7.09}, "band_edges_from_the_vacuum_eV": {"r²SCAN+rVV10": {"highest_filled": -8.22, "lowest_empty": -2.02}, "HSE06-D3(BJ)": {"highest_filled": -8.89, "lowest_empty": -1.8}}, "dipole_e_Å": -0.6}, {"state": "the path's start", "is": "a minimum", "energy_eV": 0.21, "lengths_Å": {"H99–Cl113": 2.58, "Si101–O96": 3.64, "H97–O98": 1.75, "O98–H99": 0.96, "Si101–Cl113": 2.08, "O96–H97": 0.97}}, {"state": "intermediate 1", "is": "a minimum", "energy_eV": 1.26, "lengths_Å": {"H99–Cl113": 2.23, "Si101–O96": 1.92, "H97–O98": 1.57, "O98–H99": 0.97, "Si101–Cl113": 2.27, "O96–H97": 1.01}}, {"state": "the saddle", "is": "a saddle", "energy_eV": 1.33, "lengths_Å": {"H99–Cl113": 1.87, "Si101–O96": 1.79, "H97–O98": 1.23, "O98–H99": 1.03, "Si101–Cl113": 2.5, "O96–H97": 1.19}, "angles_deg": {"O98–H99–Cl113": 143, "Si101–Cl113–H99": 87, "Cl113–Si101–O96": 82, "H97–O96–Si101": 110, "H99–O98–H97": 96, "O96–H97–O98": 167}, "imaginary_wavenumber_per_cm": 422, "stiff_vibrations_per_cm": [1446, 1612, 2673, 3017, 3077], "bonded_neighbours_Å": {"O96": "H97 1.19, Si72 1.67, Si101 1.79", "H97": "O96 1.19, O98 1.23", "O98": "H99 1.03, H97 1.23, Si74 1.64", "H99": "O98 1.03", "Si101": "O100 1.69, O96 1.79, C104 1.86, Cl112 2.08, Cl113 2.50", "Cl113": "Si101 2.50"}, "bader_charges_e": {"O96": -1.6, "H97": 0.67, "O98": -1.46, "H99": 0.64, "Si101": 3.04, "Cl113": -0.7}, "gap_eV": {"r²SCAN+rVV10": 4.76, "HSE06-D3(BJ)": 5.61}, "dipole_e_Å": -0.92}, {"state": "the path's end", "is": "a minimum", "energy_eV": 0.27, "lengths_Å": {"H99–Cl113": 1.3, "Si101–O96": 1.67, "H97–O98": 0.97, "O98–H99": 1.83, "Si101–Cl113": 4.27, "O96–H97": 1.79}, "stiff_vibrations_per_cm": [1430, 2664, 3007, 3049, 3557], "bonded_neighbours_Å": {"O96": "Si72 1.65, Si101 1.67", "H97": "O98 0.97", "O98": "H97 0.97, Si74 1.61", "H99": "Cl113 1.30", "Si101": "O100 1.63, O96 1.67, C104 1.84, Cl112 2.05", "Cl113": "H99 1.30"}, "bader_charges_e": {"O96": -1.67, "H97": 0.65, "O98": -1.47, "H99": 0.37, "Si101": 3.15, "Cl113": -0.4}, "gap_eV": {"r²SCAN+rVV10": 5.77, "HSE06-D3(BJ)": 6.7}, "dipole_e_Å": -0.69}, {"state": "the surface after the step", "is": "a minimum", "lengths_Å": {"Si101–O96": 1.66, "H97–O98": 0.97, "O96–H97": 1.86}, "stiff_vibrations_per_cm": [1429, 3005, 3047, 3692], "bonded_neighbours_Å": {"O96": "Si72 1.65, Si101 1.66", "H97": "O98 0.97", "O98": "H97 0.97, Si74 1.60", "Si101": "O100 1.63, O96 1.66, C104 1.84, Cl112 2.05"}, "bader_charges_e": {"O96": -1.67, "H97": 0.64, "O98": -1.47, "Si101": 3.15}, "gap_eV": {"r²SCAN+rVV10": 6.18, "HSE06-D3(BJ)": 7.07}, "band_edges_from_the_vacuum_eV": {"r²SCAN+rVV10": {"highest_filled": -7.9, "lowest_empty": -1.72}, "HSE06-D3(BJ)": {"highest_filled": -8.58, "lowest_empty": -1.51}}, "dipole_e_Å": -0.36}, {"state": "the leaving gas", "is": "a molecule of HCl", "lengths_Å": {"H99–Cl113": 1.28}, "stiff_vibrations_per_cm": [2972], "bonded_neighbours_Å": {"H99": "Cl113 1.28", "Cl113": "H99 1.28"}, "bader_charges_e": {"H99": 0.29, "Cl113": -0.29}, "homo_lumo_gap_eV": {"r²SCAN+rVV10": 7.77, "HSE06-D3(BJ)": 8.29}}]}, "structures": {"about": "Positions in Å of the reacting groups and the atoms that hold them, with the vacuum along +z. The slab is periodic in its plane, so two bonded atoms may be printed a cell apart. The minima and saddles are r²SCAN+rVV10's.", "the path's start": "Si72 8.22 6.42 14.73; Si74 7.42 1.82 14.85; O96 8.37 5.11 15.63; H97 7.69 4.42 15.72; O98 7.27 2.77 16.16; H99 7.94 2.69 16.85; O100 11.36 5.28 15.77; Si101 11.59 4.81 17.30; C104 11.27 6.13 18.54; Cl112 13.48 4.05 17.44; Cl113 10.33 3.19 17.66", "the saddle": "Si72 8.28 6.52 14.70; Si74 7.44 1.92 14.80; O96 8.54 5.18 15.67; H97 7.86 4.21 15.68; O98 7.32 3.13 15.90; H99 7.38 3.20 16.93; O100 11.02 5.45 15.88; Si101 9.77 5.09 16.97; C104 9.99 6.44 18.23; Cl112 10.49 3.18 17.40; Cl113 7.80 4.37 18.32", "the path's end": "Si72 8.27 6.52 14.73; Si74 7.38 1.89 14.83; O96 8.52 5.23 15.72; H97 7.47 3.80 15.94; O98 7.15 2.89 16.08; H99 6.73 3.04 17.86; O100 11.11 5.52 15.94; Si101 9.78 5.12 16.80; C104 9.53 6.13 18.31; Cl112 10.01 3.17 17.37; Cl113 6.55 3.49 19.06"}, "notes_on_the_results": {"doubts": ["Intermediate 1 lies 1.05 eV above the path's start. No path up to it was converged, so a higher saddle may lie there."]}, "run_times": ["search for the lowest product with the learned potential PET-MAD and D3(BJ), 2 runs (113 to 115 atoms): 484 to 973 s each on 16 vCPUs (AMD EPYC, Intel Xeon).", "first guesses at the step's saddles with the learned potential PET-MAD and D3(BJ), 2 runs (113 to 115 atoms): 405 to 632 s each on 16 vCPUs (AMD EPYC, Intel Xeon).", "relaxations with a learned potential, and not DFT, 2 runs (111 to 113 atoms): 23 to 40 s each on one shared H100.", "checks of the proposed structures with the learned potential PET-MAD and D3(BJ), 3 runs (113 to 115 atoms): 21 to 83 s each on 8 vCPUs (AMD EPYC, Intel Xeon).", "r²SCAN+rVV10 relaxation in our DFT code, with the learned potential PET-MAD choosing the steps, 11 runs (101 to 113 atoms): 47 to 82 s each on 16 vCPUs (AMD EPYC, Intel Xeon).", "r²SCAN+rVV10 single point in our DFT code, with a search for lower electronic states, 15 runs (101 to 113 atoms): 40 to 175 s each on 16 vCPUs (AMD EPYC, Intel Xeon).", "r²SCAN+rVV10 relaxation of a molecule in our DFT code, with the learned potential PET-MAD choosing the steps, 2 runs (2 to 14 atoms): 20 to 34 s each on 8 vCPUs (AMD EPYC, Intel Xeon).", "r²SCAN+rVV10 single point of a molecule in our DFT code, with a search for lower electronic states, 2 runs (2 to 14 atoms): 20 to 44 s each on 8 vCPUs (AMD EPYC).", "search for the step's paths with the learned potential PET-MAD and D3(BJ) (113 atoms): 4,713 s on 16 vCPUs (AMD EPYC).", "searches for saddles and their ends with a learned potential, and not DFT, 3 runs (113 atoms): 45 to 563 s each on one shared H100.", "turning groups about their bonds, with no energies: 3 s on 4 vCPUs (AMD EPYC).", "r²SCAN+rVV10 search for saddles and their ends in our DFT code, with the learned potential PET-MAD choosing the steps (113 atoms): 1,351 s on 16 vCPUs (AMD EPYC).", "rev-vdW-DF2 single point of a molecule in our DFT code, with a search for lower electronic states (2 atoms): 19 s on 8 vCPUs (AMD EPYC).", "RPBE single point of a molecule in our DFT code, with a search for lower electronic states (2 atoms): 9 s on 8 vCPUs (AMD EPYC).", "HSE06-D3(BJ) single point of a molecule in our DFT code, with a search for lower electronic states (2 atoms): 13 s on 8 vCPUs (AMD EPYC).", "ωB97M-V single point of a molecule in our DFT code, with a search for lower electronic states (2 atoms): 50 s on 8 vCPUs (AMD EPYC).", "rev-vdW-DF2 single point in our DFT code, with a search for lower electronic states (113 atoms): 34 s on 16 vCPUs (AMD EPYC).", "RPBE single point in our DFT code, with a search for lower electronic states (113 atoms): 26 s on 16 vCPUs (AMD EPYC).", "HSE06-D3(BJ) single point in our DFT code, with a search for lower electronic states (113 atoms): 13 s on one H200.", "ωB97M-V single point in our DFT code, with a search for lower electronic states (113 atoms): 27 s on one H200.", "rev-vdW-DF2 single points on 3 structures in our DFT code, with a search for lower electronic states (113 atoms): 106 s on 16 vCPUs (AMD EPYC).", "RPBE single points on 3 structures in our DFT code, with a search for lower electronic states (113 atoms): 70 s on 16 vCPUs (AMD EPYC).", "HSE06-D3(BJ) single points on 3 structures in our DFT code, with a search for lower electronic states (113 atoms): 36 s on one H200.", "ωB97M-V single points on 3 structures in our DFT code, with a search for lower electronic states (113 atoms): 68 s on one H200.", "r²SCAN+rVV10 force constants by finite differences in our DFT code, 4 runs (111 to 113 atoms): 621 to 1,184 s each on 16 vCPUs (AMD EPYC, Intel Xeon).", "r²SCAN+rVV10 force constants by finite differences in our DFT code (2 atoms): 45 s on 8 vCPUs (AMD EPYC).", "single points of a molecule or a capped cluster in HSE06-D3(BJ), ωB97M-V, r²SCAN+rVV10, in a triple-zeta basis, in our DFT code, 5 runs (2 to 21 atoms): 6 to 29 s each on 8 vCPUs (Intel Xeon).", "CCSD(T) of a molecule or a capped cluster in a triple-zeta basis, with MP2 in a quadruple-zeta one, in our DFT code, 4 runs (19 to 21 atoms): 48 to 341 s each on 16 vCPUs (AMD EPYC, Intel Xeon).", "CCSD(T) of a molecule or a capped cluster in a triple-zeta basis, with MP2 in a quadruple-zeta one, in our DFT code (2 atoms): 6 s on 8 vCPUs (Intel Xeon)."]}